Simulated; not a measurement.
{"formula": "ZrB2", "space_group": "P6/mmm", "property": "the elastic constants, and the bulk, shear and Young's moduli, in a hybrid", "method": {"name": "small strains in a hybrid, starting from the crystal as relaxed in HSEsol", "program": "dft", "run_in": "HSEsol", "as_run": ["The DFT code strained the relaxed crystal in HSEsol. Its stresses are corrected for a coarse k-mesh by runs of r²SCAN. r²SCAN has next to no gap there, so that correction is rough."], "in_general": "The crystal is strained slightly along each independent direction, in the hybrid that relaxed it and its own magnetic order. Each cell's atoms are relaxed on a coarse k-mesh, and r²SCAN's change of stress on a fine one corrects for that, except in a magnetic or correlated insulator, or where a strain nearly closes r²SCAN's gap. The moduli are Hill's means at 0 K. The DFT code relaxes the crystal and each strained cell's atoms, and gives the stresses. Our own scripts combine them and fit the constants.", "caveats": ["Those differ slightly, which adds to the error of any difference between the runs, and can by itself fail a check."]}, "caution": "Some of these results are doubtful; see the notes after them.", "structure": {"cell": {"a": 3.148, "c": 3.503}, "sites": [["Zr", "1a", 0, 0, 0], ["B", "2d", "1/3", "2/3", 0.5]], "relaxed_in": "HSEsol", "starting_structure": "a measured one from the Crystallography Open Database"}, "values": {"bulk_modulus_in_GPa": 261, "shear_modulus_in_GPa": 261, "Young's_modulus_in_GPa": 588}, "notes_on_the_results": {"notes": ["The DFT code strained the relaxed crystal in HSEsol. Its stresses are corrected for a coarse k-mesh by runs of r²SCAN. r²SCAN has next to no gap there, so that correction is rough.", "Elastic constants in GPa (atoms relaxed under strains of about 2%, x along a and y in the plane of a and b): C₁₁ = 624, C₁₂ = 55.6, C₁₃ = 128, C₃₃ = 484, C₄₄ = 283.", "A polycrystal, by Hill's mean: bulk modulus 261 GPa, shear modulus 261 GPa, Young's modulus 588 GPa, Poisson's ratio 0.12.", "With 1,210 k-points on the coarse mesh in place of 900, the bulk and shear moduli are 261 and 260 GPa, and single strains' stiffnesses move by up to 1%.", "Held at the hybrid's lattice and not its own, and with its atoms relaxed, r²SCAN gives a bulk modulus of 269 GPa and a shear modulus of 254 GPa."], "on_the_method": {"caveats": ["With 1,210 k-points on the coarse mesh in place of 900, the bulk and shear moduli are 261 and 260 GPa, and single strains' stiffnesses move by up to 1%."]}}, "run_times": {"this_calculation": ["r²SCAN relaxation in a fixed cell for the elastic constants, 5 runs (3 atoms, 11,109 k-points): from 2 s (1 step) to 33 s (3 steps) on 16 vCPUs, summing to 62 s.", "HSEsol relaxation in a fixed cell for the elastic constants, 4 runs (3 atoms, 900 k-points): from 13 s (1 step) to 3.5 min (3 steps) on 16 vCPUs, summing to 7.3 min.", "r²SCAN single point for the elastic constants, 8 runs (3 atoms): from 3 s to 6 s (both of those: 900 k-points) on 4 vCPUs (Intel Xeon), summing to 35 s.", "r²SCAN single point for the elastic constants, 2 runs (3 atoms, 11,109 k-points): 5 to 6 s each on 4 vCPUs (Intel Xeon).", "r²SCAN single point for the elastic constants, 2 runs (3 atoms, 11,109 k-points): 6 to 14 s each on 16 vCPUs.", "HSEsol single point for the elastic constants, 4 runs (3 atoms, 1,210 k-points): 19 to 57 s each on 16 vCPUs, summing to 2.7 min.", "Together these used 3.1 vCPU-hours."]}}